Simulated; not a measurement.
{"formula": "CaMn2F10", "space_group": "C2", "property": "relaxed structure and formation energy", "method": {"name": "r²SCAN+U (U = 1.7 eV on Mn)", "program": "dft", "known_error": "On oxides and halides with a U in our tests, it missed measured formation enthalpies by 0.03 eV per atom and volumes by 1% on average. Its competing phases and elements may have used any of our builds. Put on one zero, their energies agreed within 0.13 meV per atom in nine of ten, but about one magnetic run in fifty ended in another state."}, "notes": ["A learned potential took the relaxation's first steps, and DFT finished it. No distortion of lower symmetry was looked for, except any that an order of spins or orbitals brings, so the crystal may be unstable against one.", "The hull is built from a list of measured and predicted phases of these elements, in the same method. Most of those were relaxed by a learned potential and then loosely by DFT, which in a few left the potential's cell as it was.", "The energies of the metals with a U, and of O₂, F₂ and Cl₂, each have a shift that is fitted to measured formation enthalpies.", "In our tests on fluorides of Cr and Co, the method favoured the metal's higher valence by about 0.2 eV per metal atom, which bears on the energy above the hull.", "A label such as F1 counts that element's sites, in the structure's order.", "The formation energy is relative to fcc Ca, Mn's fitted energy and F₂'s fitted energy.", "The relaxed crystal is itself among the listed phases, one from the Materials Project.", "In our tests on five chlorides and bromides, the gap in r²SCAN with a U was up to 1.5 eV too narrow. We have tested no fluoride, whose gap may be several eV too narrow.", "r²SCAN+U can choose the wrong magnetic order, or give one to a crystal that really has none."], "caution": "Some of these results are doubtful; see the notes after them.", "structure": {"cell": {"a": 8.849, "b": 6.466, "c": 7.251, "beta": 115.26}, "sites": [["Ca", "2a", 0, 0, 0], ["Mn", "4c", 0.0044, 0.462, 0.2548], ["F", "2a", 0, 0.3879, 0], ["F", "2b", 0, 0.5321, 0.5], ["F", "4c", 0.0241, 0.1902, 0.7284], ["F", "4c", 0.0261, 0.7312, 0.2094], ["F", "4c", 0.219, 0.4306, 0.3701], ["F", "4c", 0.2219, 0.4958, 0.8725]], "relaxed_in": "r²SCAN+U (U = 1.7 eV on Mn)", "before_relaxation": {"source": "a calculated one from the Materials Project", "space_group": "C2", "cell": {"a": 8.985, "b": 6.519, "c": 7.402, "beta": 114.9}, "sites": [["Ca", "2a", 0, 0, 0], ["Mn", "4c", 0.0034, 0.4625, 0.2551], ["F", "2a", 0, 0.39, 0], ["F", "2b", 0, 0.5338, 0.5], ["F", "4c", 0.0115, 0.1856, 0.722], ["F", "4c", 0.0109, 0.7371, 0.2073], ["F", "4c", 0.2192, 0.4468, 0.3646], ["F", "4c", 0.2241, 0.4783, 0.8664]]}}, "values": {"formation_energy_eV_per_atom": -2.872, "energy_above_hull_meV_per_atom": 52, "band_gap_eV": 2.39, "gap_is_direct": false, "least_direct_gap_eV": 2.41, "density_g_per_cm3": 3.01, "volume_Å3_per_atom": 14.43, "magnetic_order": "antiferromagnetic", "kind_of_order_is_decided_in_this_method": false, "net_moment_μB_per_formula_unit": 0.0, "dimensions_of_bonding": 3, "is_polar": true, "nearest_neighbours_Å": {"Mn–F": 1.73, "Ca–F": 2.23}, "neighbours": {"Ca": "7 F at 2.23 to 2.51 Å [distorted CaF₇ pentagonal bipyramid]", "Mn": "6 F at 1.73 to 1.89 Å [MnF₆ octahedron, angles 83 to 97°]", "F1": "2 Mn at 1.89 Å (151° apart) and 1 Ca at 2.51 Å", "F2": "2 Mn at 1.85 Å (152° apart)", "F3, F4 and F6": "1 Mn at 1.79 to 1.83 Å and 1 Ca at 2.23 to 2.41 Å", "F5": "1 Mn at 1.73 Å"}, "shortest_distances_of_other_pairs_Å": {"Ca–Mn": 3.5, "Mn–Mn": 3.59}, "lowest_mixture_of_other_formulas": [{"formula": "CaMnF6", "space_group": "R-3", "share_of_atoms": 0.615, "formation_energy_eV_per_atom": -3.214, "structure_is_from": "the Materials Project"}, {"formula": "MnF4", "space_group": "I4_1/a", "share_of_atoms": 0.385, "formation_energy_eV_per_atom": -2.434, "structure_is_from": "the Materials Project"}], "energy_above_that_mixture_meV_per_atom": 42}, "notes_on_the_results": {"notes": ["The lowest orders that were compared lie within 1 meV per magnetic atom of each other, so in this method the crystal would order only below about 10 K, if at all, unless other pairs of spins couple more strongly.", "Through its 7 F, Ca shares edges with 2 Mn, and corners with 4 Mn. Through its 6 F, Mn shares an edge with 1 Ca, and corners with 2 Ca and 2 Mn (Mn–F–Mn 151 to 152°).", "The crystal lies 52 meV per atom above another structure of this formula, one built by analogy with a form of CaFe₂F₁₀, in space group Pban. That structure has a formation energy of −2.925 eV per atom and 13.9 Å³ per atom, and is listed with 26 atoms in its primitive cell. On its own mesh of k-points, that structure's gap is 2.0 eV in r²SCAN+U (a full calculation may find another magnetic order, and a gap that differs by about 1 eV).", "The magnetic order is undecided, since the lowest states are too close to rank with confidence.", "The gap depends on the order: in r²SCAN+U and on the same k-points, another state, with a net moment of 6.0 μB per formula unit, has a gap that is 0.60 eV narrower.", "Occupations of the d shells' natural orbitals, out of 1 for each spin, with U = 1.7 eV on Mn: Mn, majority 0.99 × 3, 0.42, 0.35 and minority 0.32, 0.25, 0.16, 0.15, 0.13.", "The band gap is indirect, from the zone-boundary point k = (1, 0, −0.5) to Γ. The least direct gap lies at the zone-boundary point k = (1, 0, 0). Here k is in the reciprocal axes of the conventional cell."]}, "run_times": {"relaxation_and_ground_state": ["r²SCAN+U single point, 13 runs: from 6 s (13 atoms, 36 k-points, light settings) to 20 s (26 atoms, 18 k-points, spin-polarised, light settings) on 4 vCPUs, summing to 2.3 min.", "r²SCAN+U single point, 2 runs (spin-polarised): 7 s (26 atoms, 24 k-points, light settings) and 26 s (13 atoms, 245 k-points) on 16 vCPUs (AMD EPYC).", "r²SCAN+U single point (13 atoms, 245 k-points, spin-polarised): 4 s on one H100 GPU.", "r²SCAN+U relaxation (13 atoms, 48 k-points, spin-polarised, 6 steps): 28 s on 4 vCPUs (AMD EPYC 9R14).", "r²SCAN+U single point with band energies, 2 runs (13 atoms, 245 k-points, spin-polarised): 4 s (bands at 53 k-points) and 5 s (bands at 185 k-points) on one H100 GPU.", "r²SCAN+U single point with band energies (13 atoms, 245 k-points, bands at 15 k-points, spin-polarised): 37 s on 16 vCPUs (AMD EPYC).", "Together these used 30 vCPU-minutes and 13 s of an H100."]}}